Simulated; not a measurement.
{"formula": "Y3MgFe", "space_group": "C2/m", "property": "electric field gradients and quadrupole couplings", "method": {"name": "r²SCAN", "program": "dft", "known_error": "In our tests on 74 crystals, none a known magnet or with a U, 83 quadrupole couplings lay typically 10% from the measured ones, but small ones can be far off, and in four salts with nearly degenerate d orbitals Fe's Mössbauer splittings were mostly 1.6 to 3 times too large."}, "notes": ["The gradients are for atoms at rest. Vzz is the tensor's principal value of largest size. A coupling is the size of eQVzz/h, for the isotope's tabulated quadrupole moment Q (Stone, IAEA, INDC(NDS)-0833, 2021). A site's number counts its element's sites in the structure's order.", "The gradients are those of the magnetic state, whose order, uneven filling of the orbitals or slight distortion can give a site a gradient or an asymmetry that the structure's symmetry forbids. Where it makes a site's atoms differ, the largest is given. An NQR line leaves out the hyperfine field of that order, which would split it.", "The remaining notes are on the crystal's structure and ground state.", "r²SCAN puts the magnetic metals Cr, Fe and Co too low in energy beside many of their compounds, so one that has been made can seem unstable, most of all where that element is among its competing phases.", "r²SCAN can give a metal moments that are too large, or that the real one lacks, and can choose the wrong order."], "caution": "Some of these results are doubtful; see the notes after them.", "structure": {"cell": {"a": 16.6, "b": 3.622, "c": 9.081, "beta": 92.39}, "sites": [["Y", "4i", 0.0606, 0, 0.2372], ["Y", "4i", 0.2496, 0, 0.798], ["Y", "4i", 0.3981, 0, 0.4362], ["Mg", "4i", 0.4081, 0, 0.0662], ["Fe", "4i", 0.216, 0, 0.4402]], "relaxed_in": "r²SCAN", "starting_structure": "a calculated one from the Alexandria database"}, "values": {"sites": {"Y1": {"Vzz_1e21_V_per_m2": -3.14, "asymmetry": 0.35}, "Y2": {"Vzz_1e21_V_per_m2": 2.42, "asymmetry": 0.04}, "Y3": {"Vzz_1e21_V_per_m2": -4.57, "asymmetry": 0.41}, "Mg": {"Vzz_1e21_V_per_m2": 1.06, "asymmetry": 0.28, "Vzz_axis": "along b (towards a neighbouring Mg)", "isotope": "25Mg", "quadrupole_coupling_size_MHz": 5.09, "highest_NQR_line_MHz": 1.5}, "Fe": {"Vzz_1e21_V_per_m2": -3.27, "asymmetry": 0.06}}}, "ground_state": {"method": "r²SCAN", "program": "dft", "energy_above_hull_meV_per_atom": 81, "magnetic_order": "antiferromagnetic"}, "notes_on_the_results": {"notes": ["At Mg, a coarser mesh of k-points changes the gradient by 9%.", "At Y1, Y2, Y3 and Fe, a coarser mesh of k-points may change the gradient by up to a quarter, or by 0.04 × 10²¹ V/m² where it is small."]}, "run_times": {"this_property": ["r²SCAN single point with electric field gradients (20 atoms, 384 k-points, spin-polarised): 29 min on 32 vCPUs (Intel Xeon).", "r²SCAN single point with electric field gradients (20 atoms, 160 k-points, spin-polarised): 3.7 min on 16 vCPUs (AMD EPYC).", "Together these used 16 vCPU-hours."]}}